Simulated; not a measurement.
{"formula": "SrNb4O6", "space_group": "P4/mmm", "property": "plasma frequency and Fermi velocity", "method": {"name": "r²SCAN", "program": "The DFT code and BoltzTraP2 26.3.1", "known_error": "In our tests on 28 metals, its plasma frequencies missed the measured ones by 13% in the median and were mostly too high, most of all in the magnets Fe and FeSn, at 1.7 and 2.6 times the measured."}, "notes": ["BoltzTraP2 interpolated the bands from 147 irreducible k-points. The sums over the Fermi surface are at 300 K, without spin–orbit coupling. The plasma frequency is Drude's, unscreened. All electrons are taken to have one mean free path λ, which isn't calculated. Correlations that make electrons heavier are left out.", "The remaining notes are on the crystal's structure and ground state.", "A crystal with this formula and space group has been made, but this one began from another, predicted structure, and needn't have the same arrangement of atoms."], "structure": {"cell": {"a": 4.176, "c": 8.083}, "sites": [["Sr", "1a", 0, 0, 0], ["Nb", "2e", 0, 0.5, 0.5], ["Nb", "2h", 0.5, 0.5, 0.2513], ["O", "1b", 0, 0, 0.5], ["O", "1c", 0.5, 0.5, 0], ["O", "4i", 0, 0.5, 0.2368]], "relaxed_in": "r²SCAN", "starting_structure": "a calculated one from the Alexandria database"}, "values": {"plasma_frequency_eV": 3.34, "rms_fermi_velocity_1e5_m_per_s": 5.15, "resistivity_times_mean_free_path_1e-16_ohm_m2": 23.4, "lowest_plasma_frequency_eV": 3.08, "highest_plasma_frequency_eV": 3.46, "resistivity_times_mean_free_path_along_best_axis_1e-16_ohm_m2": 23.0, "resistivity_times_mean_free_path_along_worst_axis_1e-16_ohm_m2": 24.3}, "ground_state": {"method": "r²SCAN", "program": "dft", "energy_above_hull_meV_per_atom": 5, "magnetic_order": "none"}, "notes_on_the_results": {"notes": ["The plasma frequency is 3.46 eV in the ab plane and 3.08 along c, with a root mean square of 3.34. On their own k-mesh, these sums have 0.21 states per eV and atom at the Fermi level.", "The resistivity times λ is 23.0 × 10⁻¹⁶ Ω m² in the ab plane and 24.3 along c, with a harmonic mean of 23.4."]}, "run_times": {"this_property": ["r²SCAN single point with band energies (11 atoms, 300 k-points, bands at 65 k-points): 17 s on 4 vCPUs (AMD EPYC).", "r²SCAN single point with band energies, 2 runs (11 atoms, 300 k-points): 8 s (bands at 147 k-points) and 12 s (bands at 320 k-points) on 16 vCPUs (AMD EPYC).", "BoltzTraP2, band interpolation and Boltzmann transport, 2 runs (11 atoms, 5 bands): 3 s (147 irreducible k-points) and 4 s (65 irreducible k-points) on 4 vCPUs (AMD EPYC).", "Together these used 6.9 vCPU-minutes."]}}